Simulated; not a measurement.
{"formula": "Ti5Rh3", "space_group": "P4/mmm", "property": "Bader charges", "method": {"name": "r²SCAN, with Bader's analysis of an all-electron density by linearised augmented plane waves (LAPW), on the structure that was relaxed by PAW", "program": "The DFT code, after a first analysis in the DFT code", "known_error": "LAPW is used since a first analysis by PAW showed a very flat density between the atoms. There a small change of the density can create, remove or multiply the electrons outside the atoms, and the DFT code warns that even a small error or strain can change an atom's charge by over 1 e. We give no figure for LAPW's own error, and these values are for one functional, one volume and one k-mesh, and for its default basis. A larger basis can still change or remove a faint maximum."}, "notes": ["Sites are numbered by element in the order of the structure's list, and are given only where an element's atoms differ by 0.05 e or more.", "A Bader charge is not an oxidation state: in a salt it's usually smaller, and in an alloy it also counts how the atoms share the space.", "Our own script averages the atoms' charges, and gives any maximum of the density on a bond between two like atoms of a non-metal or metalloid to those atoms.", "Electrons between the atoms, as in an electride, count as an atom's unless the density has a maximum there."], "values": {"mean_charges_e": {"Ti": 1.02, "Rh": -1.56}, "charges_of_unlike_sites_e": {"Ti1": 1.48, "Ti2": 0.87, "Ti3": 0.93, "Rh1": -1.62, "Rh2": -1.53}, "mean_basin_volumes_Å3": {"Ti": 11.4, "Rh": 20.7}, "electrons_outside_the_atoms_per_formula_unit": 0.41}, "structure": {"cell": {"a": 3.072, "c": 12.821}, "sites": [["Ti", "1a", 0, 0, 0], ["Ti", "2g", 0, 0, 0.2438], ["Ti", "2h", 0.5, 0.5, 0.377], ["Rh", "1b", 0, 0, 0.5], ["Rh", "2h", 0.5, 0.5, 0.1177]], "relaxed_in": "r²SCAN", "starting_structure": "a calculated one from the Alexandria database"}, "ground_state": {"method": "r²SCAN", "program": "dft", "energy_above_hull_meV_per_atom": 11, "magnetic_order": "none"}, "notes_on_the_results": {"notes": ["The density has maxima away from the nuclei, whose 0.41 electrons per formula unit belong to no atom.", "Those maxima are faint: on the way to a nearby nucleus the density falls by at most 0.33%. The charges of a formula unit's atoms add up to the electrons outside the atoms, and so depend on them too.", "Without the faint maxima, the charge of one of Ti's sites would be about 0.10 e lower, by a rough estimate that shares each maximum equally among its nearest atoms.", "No other run in this record confirms LAPW's figures."]}, "run_times": {"this_property": ["r²SCAN single point with Bader charges (8 atoms, 768 k-points): 39 s on 4 vCPUs (AMD EPYC).", "r²SCAN all-electron LAPW single point with Bader charges (8 atoms, 768 k-points): 1.9 min on 4 vCPUs (Intel Xeon).", "Together these used 10 vCPU-minutes."]}}